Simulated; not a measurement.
{"formula": "CaPdAuGe", "space_group": "P4/nmm", "property": "relaxed structure and formation energy", "method": {"name": "r²SCAN", "program": "dft", "known_error": "On alloys and other crystals with few anions or none in our tests, it missed measured formation enthalpies by 0.05 eV per atom and volumes by 1.5% on average. Its competing phases and elements may have used any of our builds. Put on one zero, their energies agreed within 0.13 meV per atom in nine of ten, but about one magnetic run in fifty ended in another state."}, "notes": ["A learned potential took the relaxation's first steps, and DFT finished it. No distortion of lower symmetry was looked for, except any that an order of spins or orbitals brings, so the crystal may be unstable against one.", "The values with spin–orbit coupling rest on a further run, with no atom moved. All the others leave it out.", "The hull is built from a list of measured and predicted phases of these elements, in the same method. Most of those were relaxed by a learned potential and then loosely by DFT, which in a few left the potential's cell as it was.", "In our tests the cohesive energies of 22 transition metals missed by 0.4 eV per atom on average, and a compound carries its elements' errors in proportion.", "The states at the Fermi level are averaged over about 0.1 eV.", "The formation energy is relative to fcc Ca, fcc Pd (ferromagnetic in r²SCAN, unlike the real metal; the moments lower that metal by about 10 meV per Pd atom), fcc Au and diamond Ge.", "Our list of phases has no other structure of this formula, so none was compared."], "structure": {"origin_choice": 2, "cell": {"a": 4.068, "c": 9.718}, "sites": [["Ca", "2c", 0.25, 0.25, 0.2756], ["Pd", "2a", 0.75, 0.25, 0], ["Au", "2c", 0.25, 0.25, 0.5829], ["Ge", "2c", 0.25, 0.25, 0.8501]], "relaxed_in": "r²SCAN", "before_relaxation": {"source": "a calculated one from the Alexandria database", "space_group": "P4/nmm", "origin_choice": 2, "cell": {"a": 4.104, "c": 9.794}, "sites": [["Ca", "2c", 0.25, 0.25, 0.2741], ["Pd", "2a", 0.75, 0.25, 0], ["Au", "2c", 0.25, 0.25, 0.582], ["Ge", "2c", 0.25, 0.25, 0.8491]]}}, "values": {"formation_energy_eV_per_atom": -0.681, "energy_above_hull_meV_per_atom": 66, "cohesive_energy_eV_per_atom": 4.05, "band_gap_eV": 0.0, "states_at_fermi_level_per_eV_per_atom": 0.45, "unenhanced_sommerfeld_coefficient_mJ_per_K2_per_mol_of_atoms": 1.06, "density_g_per_cm3": 8.59, "volume_Å3_per_atom": 20.1, "magnetic_order": "none", "formation_energy_with_spin_orbit_eV_per_atom": -0.675, "band_gap_with_spin_orbit_eV": 0.0, "states_at_fermi_level_with_spin_orbit_per_eV_per_atom": 0.46, "dimensions_of_bonding": 3, "is_polar": false, "nearest_neighbours_Å": {"Pd–Ge": 2.5, "Au–Ge": 2.6, "Ca–Au": 2.99}, "neighbours": {"Ca": "5 Au (1 at 2.99 and 4 at 3.19 Å), 4 Ge at 3.13 Å and 4 Pd at 3.36 Å", "Pd": "4 Ge at 2.50 Å, 4 Pd at 2.88 Å and 4 Ca at 3.36 Å", "Au": "1 Ge at 2.60 Å, 5 Ca (1 at 2.99 and 4 at 3.19 Å) and 4 Au at 3.30 Å", "Ge": "4 Pd at 2.50 Å, 1 Au at 2.60 Å and 4 Ca at 3.13 Å"}, "lowest_mixture_of_other_formulas": [{"formula": "CaPd5Ge3", "space_group": "Pnma", "share_of_atoms": 0.346, "formation_energy_eV_per_atom": -0.67, "structure_is_from": "OQMD"}, {"formula": "CaAu2", "space_group": "Imma", "share_of_atoms": 0.26, "formation_energy_eV_per_atom": -0.763, "structure_is_from": "the Materials Project"}, {"formula": "CaAuGe", "space_group": "Pnma", "share_of_atoms": 0.231, "formation_energy_eV_per_atom": -0.788, "structure_is_from": "the Materials Project"}, {"formula": "Ca5Pd6Ge6", "space_group": "Im-3m", "share_of_atoms": 0.164, "formation_energy_eV_per_atom": -0.825, "structure_is_from": "the Materials Project"}], "energy_above_that_mixture_meV_per_atom": 66}, "notes_on_the_results": {"notes": ["No lower state came from starting with parallel or opposed spins."]}, "run_times": {"relaxation_and_ground_state": ["The learned potential PET-MAD, first guess at the structure, which DFT may not use (8 atoms): 13 s on 4 vCPUs (AMD EPYC).", "r²SCAN single point, 10 runs: from 8 s (8 atoms, 196 k-points, light settings) to 30 s (16 atoms, 98 k-points, spin-polarised, light settings) on 4 vCPUs (AMD EPYC), summing to 2.5 min.", "r²SCAN single point, 2 runs (16 atoms, spin-polarised, light settings): 13 s (100 k-points) and 18 s (108 k-points) on 16 vCPUs (AMD EPYC).", "r²SCAN relaxation (8 atoms, 256 k-points, 5 steps): 20 s on 4 vCPUs (AMD EPYC).", "r²SCAN relaxation (8 atoms, 576 k-points, 5 steps): 12 s on 16 vCPUs (AMD EPYC).", "r²SCAN single point with band energies (8 atoms, 294 k-points, bands at 148 k-points): 20 s on 4 vCPUs (AMD EPYC).", "r²SCAN single point with density of states (8 atoms, 147 k-points, 1,176-point k-mesh for the density of states): 16 s on 4 vCPUs (AMD EPYC).", "r²SCAN+SOC single point with density of states (8 atoms, 147 k-points, 1,176-point k-mesh for the density of states): 27 s on 16 vCPUs (AMD EPYC).", "Together these used 33 vCPU-minutes."]}}